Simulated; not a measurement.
{"formula": "CuMg2Cl6", "space_group": "C2/m", "property": "magnetic ground state among collinear orders", "method": {"name": "r²SCAN+U+rVV10 (U = 3 eV on Cu)", "program": "dft", "known_error": "It can choose the wrong order, or give one to a crystal that really has none, and on three antiferromagnets of divalent Cu in our tests, r²SCAN with a U made the strongest coupling 1.3 to 1.9 times the measured one. Its competing phases and elements may have used any of our builds. Put on one zero, their energies agreed within 0.13 meV per atom in nine of ten, but about one magnetic run in fifty ended in another state."}, "notes": ["The moments are spins alone, and a site's is that within a sphere whose radius is about 0.4 of its atom's shortest bond.", "A label such as Cl1 counts that element's sites, in the structure's order.", "In our tests on five chlorides and bromides, the gap in r²SCAN with a U was up to 1.5 eV too narrow."], "caution": "Some of these results are doubtful; see the notes after them.", "values": {"magnetic_order": "antiferromagnetic", "kind_of_order_is_decided_in_this_method": false, "net_moment_μB_per_formula_unit": 0.0, "site_moments_μB": {"Cu": [0.63, -0.63], "Cl1": [0.08, -0.08], "Cl3": [0.07, -0.07]}, "list_of_orders": [{"order": "the ground state's order (spins opposed in none of the Cu–Cu pairs at 3.64 Å, none at 6.83 Å and all at 8.42 Å)", "energy_meV_per_magnetic_atom": -0.7}, {"order": "spins opposed in none of the Cu–Cu pairs at 3.64 Å, all at 6.83 Å and all at 8.42 Å", "energy_meV_per_magnetic_atom": -0.6}, {"order": "spins opposed in none of the Cu–Cu pairs at 3.64 Å, all at 6.83 Å and none at 8.42 Å", "energy_meV_per_magnetic_atom": -0.2}, {"order": "parallel spins", "energy_meV_per_magnetic_atom": 0}, {"order": "spins opposed in all of the Cu–Cu pairs at 3.64 Å, half at 6.83 Å and all at 8.42 Å", "energy_meV_per_magnetic_atom": 3.8}]}, "structure": {"cell": {"a": 13.17, "b": 3.638, "c": 8.42, "beta": 106.05}, "sites": [["Cu", "2a", 0, 0, 0], ["Mg", "4i", 0.3284, 0, 0.6774], ["Cl", "4i", 0.0328, 0, 0.283], ["Cl", "4i", 0.3066, 0, 0.3734], ["Cl", "4i", 0.365, 0, 0.9744]], "relaxed_in": "r²SCAN+U+rVV10 (U = 3 eV on Cu)", "starting_structure": "a calculated one from the Alexandria database"}, "ground_state": {"method": "r²SCAN+U+rVV10", "program": "dft", "energy_above_hull_meV_per_atom": 27}, "notes_on_the_results": {"notes": ["By their coarse meshes of k-points, the list's energies can be several meV off.", "Started from a learned potential's guess instead, DFT relaxes the crystal into another form, with space group P-1 and 21.76 Å³ per atom, which is 12 meV per atom lower, and which the energy above the hull doesn't count. That form is antiferromagnetic, with moments of up to 0.61 μB within atomic spheres.", "The magnetic order is undecided, since the lowest states are too close to rank with confidence. One of them has a net moment of 1.0 μB per formula unit, and the values are for another. Spins are parallel out to 7.28 Å, and opposed in all of the Cu–Cu pairs at 8.42 Å and in none at 8.55 Å. The spins form alternating (001) layers, 8.1 Å apart.", "This is the lowest state found from 14 collinear starts. The list's distances and energies, per Cu, are from rougher runs with fewer k-points, on the structure relaxed from parallel spins. With the full k-points, and relaxed only where that promised a gain, this state lies 0.7 meV per Cu below parallel spins. Relaxing this order promised next to no gain, so its structure is the one to which the parallel start relaxed. In the rougher runs, an opposed order at +1.7 meV per Cu has a gap in r²SCAN+U+rVV10 that is 0.19 eV wider than parallel spins'. The list leaves out further states, from +1.7 up.", "The electrons with a U may settle in several states, and this is the lowest that a search found in this cell."]}}